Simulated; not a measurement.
{"molecule": "Ru(C2Me2)(CO)3", "what": "The cross section and rate for the ionisation of (2-butyne)tricarbonylruthenium by electrons, with its polarisability, in the gas", "formula": "C7H6O3Ru", "ligands": {"C2Me2": "2-butyne", "CO": "carbonyl"}, "about": "Each species is calculated as one molecule in vacuum, in its lowest form found. Molecules are chosen to fill series, and some have never been made.", "series": ["The ions of M(C2Me2)(CO)3, in the gas", "The ions of Ru(CO)3L (L neutral), in the gas"], "method": {"structure": "The lowest form found of the neutral, a singlet, from starts that the learned potential OrbMol-v2 proposed. It was relaxed in ωB97X-D3(BJ), in PySCF.", "cross_section": "The binary-encounter-Bethe (BEB) model of Kim and Rudd (Phys. Rev. A 50, 3954), a formula with no fitted constant, on the binding and kinetic energies of Hartree–Fock orbitals from PySCF 2.15.1. Those are in def2-TZVP. The level with the largest share (96%) of the orbital that ωB97X-D3(BJ)'s ion lacks is moved to ωB97M-V's vertical ionisation energy, as is any that lies above that, and the others keep Hartree–Fock's energies, which are often too deep. The rates depend strongly on those levels, so they're rougher than the peak. It's the total over all the ions that a collision gives, but leaves out excitation followed by autoionisation. Orbitals of like energies are listed together. Atoms beyond Ne have that basis uncontracted, and SBKJC core potentials, after Huo and Kim (Chem. Phys. Lett. 319, 576). Ionisation from those cores is left out.", "on_G₀W₀'s_levels": "The same sum, on ωB97X-D3(BJ)'s orbitals in that basis, with their binding energies from PySCF's G₀W₀ (density-fitted, by analytic continuation), and with no level moved. Each estimates a band of the photoelectron spectrum, without spin–orbit coupling, though beyond about 20 eV a real band often breaks up into satellites. Levels that DFT puts deeper than 40 eV only keep DFT's energies, and are marked so. A level's make-up is Löwdin's, in the free atoms' orbitals.", "dipole_and_polarisability": "ωB97M-V without its VV10 term, in PySCF, with all electrons in x2c-TZVPPall and diffuse functions. The polarisability is the electronic part alone, from the dipole in small static fields."}, "checks_against_measurements": ["On 1 measured peak cross section of a transition metal's compound, BEB on Hartree–Fock's levels is off by 0.30 Å² (2.0%), but that is too few to judge. BEB on G₀W₀'s levels is off by 9.7%.", "The rates, and the cross sections away from the peak, aren't checked.", "On 23 measured first photoelectron bands of transition metals' compounds (mostly closed shells), G₀W₀ is off by a mean of 0.25 eV (2.6%) and at most 0.7 eV, which passes the limit of 5% that was set beforehand. Their deeper levels aren't checked.", "On 16 measured polarisabilities (of hydrides, halides, three metallocenes and OsO4), ωB97M-V is off by a mean of 0.31 Å³ (3.6%), which passes the limit of 6% that was set beforehand, as do its trends. It had no case like this one, so this counts as unchecked."], "vertical_ionisation_energy_eV": {"ωB97M-V": 8.54, "PBE0-D3(BJ)": 8.55, "r²SCAN-D4": 8.47, "B2GP-PLYP-D3(BJ)": 8.81}, "Hartree–Fock_orbitals_[binding_eV,kinetic_eV,electrons]": [[9.3, 43.4, 4, "moved to the ionisation energy"], [9.6, 41.5, 2], [11.5, 51.6, 2], [12.1, 59.9, 2], [12.4, 52.5, 2], [15.3, 26.5, 4], [15.8, 25.6, 2], [16.1, 29.4, 2], [16.3, 36.2, 2], [17.2, 53.8, 6], [17.8, 50.3, 10], [18.4, 43.7, 2], [18.5, 48.8, 2], [22.1, 68.0, 6], [24.8, 39.7, 2], [26.9, 36.2, 2], [29.2, 41.0, 2], [41.1, 77.5, 6], [61.2, 59.7, 6], [88.6, 37.3, 2], [307.6, 436.0, 14], [562.1, 794.4, 6]], "BEB_cross_section_Å²": {"10 eV": 0.506, "12 eV": 1.43, "15 eV": 3.11, "20 eV": 6.86, "30 eV": 13.7, "50 eV": 20.0, "70 eV": 21.7, "100 eV": 21.8, "200 eV": 18.0, "500 eV": 11.0, "1000 eV": 6.74}, "its_peak": {"eV": 84, "Å²": 22.0}, "BEB_rate_coefficient_for_Maxwellian_electrons_m³_per_s": {"kT = 2 eV": {"value": 7.2e-16, "with_the_methods'_highest_and_lowest_ionisation_energies": [6.4e-16, 7.5e-16]}, "kT = 3 eV": {"value": 4.8e-15, "with_the_methods'_highest_and_lowest_ionisation_energies": [4.4e-15, 4.9e-15]}, "kT = 5 eV": {"value": 2.8e-14, "with_the_methods'_highest_and_lowest_ionisation_energies": [2.6e-14, 2.8e-14]}, "kT = 10 eV": {"value": 1.4e-13, "with_the_methods'_highest_and_lowest_ionisation_energies": [1.4e-13, 1.4e-13]}}, "on_G₀W₀'s_levels": {"G₀W₀_levels_[binding_eV,kinetic_eV,electrons,make-up]": [[8.6, 48.1, 4, "42% C 2p, 31% Ru 4d"], [8.8, 49.7, 2, "41% Ru 4d, 39% C 2p"], [10.3, 46.8, 2, "53% C 2p, 31% Ru 4d"], [10.3, 59.3, 2, "67% Ru 4d"], [10.9, 48.3, 2, "43% Ru 4d, 39% C 2p"], [14.5, 27.2, 4, "61% C 2p, 35% H 1s"], [14.8, 28.4, 2, "65% C 2p, 24% H 1s"], [14.9, 31.7, 2, "64% C 2p, 22% H 1s"], [14.9, 37.4, 2, "66% C 2p"], [15.4, 54.1, 6, "52% O 2p, 28% C 2p"], [15.7, 52.6, 8, "50% O 2p, 30% C 2p"], [15.9, 49.9, 4, "48% O 2p, 36% C 2p"], [16.4, 42.0, 2, "45% C 2p, 20% C 2s"], [18.8, 66.8, 6, "44% O 2p, 24% C 2s"], [21.7, 40.9, 2, "37% C 2s, 35% C 2p"], [23.6, 37.2, 2, "54% C 2s, 27% H 1s"], [24.9, 41.8, 2, "72% C 2s"], [34.5, 78.6, 6, "57% O 2s"], [54.1, 60.0, 6, "97% Ru 4p", "DFT's"], [77.5, 37.5, 2, "92% Ru 4s", "DFT's"], [281.4, 435.4, 14, "99% C 1s", "DFT's"], [525.2, 793.7, 6, "100% O 1s", "DFT's"]], "BEB_cross_section_Å²": {"10 eV": 0.559, "12 eV": 1.81, "15 eV": 3.77, "20 eV": 8.96, "30 eV": 16.9, "50 eV": 23.6, "70 eV": 25.4, "100 eV": 25.1, "200 eV": 20.6, "500 eV": 12.4, "1000 eV": 7.61}, "its_peak": {"eV": 80, "Å²": 25.5}, "BEB_rate_coefficient_for_Maxwellian_electrons_m³_per_s": {"kT = 2 eV": 8.8e-16, "kT = 3 eV": 6e-15, "kT = 5 eV": 3.5e-14, "kT = 10 eV": 1.7e-13}, "agreement": "Its first level, at 8.62 eV, is within 1% of ωB97M-V's vertical ionisation energy without its spin–orbit shift. Its peak is 16% above that on Hartree–Fock's levels, and its rate at kT = 3 eV is 25% above theirs."}, "in_ωB97M-V": {"dipole_moment_D": 2.54, "mean_polarisability_Å³": 19.8}, "atoms_in_ωB97X-D3(BJ)_Å": "Ru 0.000 0.000 0.000; C -0.021 -3.103 -1.242; C -0.461 -1.743 -0.833; C -1.509 -0.934 -0.890; C -2.904 -0.877 -1.399; H -0.664 -3.526 -2.031; H 1.023 -3.102 -1.588; H -0.068 -3.772 -0.368; H -3.598 -1.048 -0.560; H -3.142 0.113 -1.815; H -3.098 -1.648 -2.163; C -0.465 1.874 -0.182; O -0.768 2.958 -0.372; C 1.941 -0.002 -0.024; O 3.078 -0.043 -0.117; C -0.011 0.150 1.849; O -0.081 0.160 2.993", "run_times": ["ωB97X-D3(BJ) relaxations of a neutral species, with its vibrations, and its single points in four functionals and with spin–orbit coupling, and its ions at that structure, its Hartree–Fock orbitals and its dipole in small fields, in PySCF (17 atoms): 1,047 s on 16 vCPUs (AMD EPYC).", "ωB97X-D3(BJ) single points of a neutral and its cation, with the neutral's Hartree–Fock orbitals and G0W0 levels, in PySCF (17 atoms): 342 s on 16 vCPUs (AMD EPYC)."]}